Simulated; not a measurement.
{"material": "amorphous Co₇₂Ta₁₆B₁₂", "nominal_atomic_percent": {"B": 12.0, "Co": 72.0, "Ta": 16.0}, "how_its_cells_were_made": "The learned potential PET-OMat-S 1.0 cooled 4 melts of about 100 atoms (starting temperature 3800 to 4000 K) at 100 to 110 K/ps, with its pressure corrected to DFT's, to 45% of their starting temperature, and then to 300 K in a few ps. VASP, in r²SCAN at one k-point, with collinear spin from a ferromagnetic start, then relaxed each glass's atoms and volume at 0 K. So fast a quench leaves more disorder than a real glass has, and the composition may really crystallise or unmix.", "cell": "Number 1 of 4. One cell's values scatter about the glass's.", "atoms_in_the_cell": {"B": 12, "Co": 72, "Ta": 16}, "structure": {"method": "A learned potential's quench, relaxed in r²SCAN by VASP.", "cubic_cell_side_angstrom": 10.421, "positions_angstrom": {"B": [[5.92, 6.97, 8.27], [9.26, 8.25, 8.17], [3.44, 7.92, 6.6], [7.03, 1.93, 1.06], [1.78, 4.19, 1.08], [7.73, 3.96, 9.36], [2.18, 2.91, 2.29], [9.89, 7.35, 0.42], [0.7, 10.19, 5.15], [2.74, 6.89, 3.17], [4.16, 7.56, 0.38], [7.91, 7.29, 5.54]], "Co": [[1.84, 5.05, 9.63], [4.11, 7.7, 4.69], [7.18, 10.31, 0.29], [5.79, 0.42, 8.71], [3.86, 4.0, 9.91], [7.17, 2.15, 4.95], [6.13, 4.97, 8.38], [1.07, 1.28, 6.61], [1.89, 3.58, 5.84], [2.98, 8.52, 1.72], [6.04, 7.89, 6.26], [0.12, 4.76, 4.7], [4.66, 6.19, 6.78], [0.98, 0.74, 9.04], [7.85, 0.87, 7.04], [1.6, 8.43, 5.85], [5.63, 1.32, 6.62], [0.57, 8.17, 1.85], [8.71, 10.31, 8.86], [4.57, 9.53, 3.47], [9.29, 0.6, 5.13], [2.06, 9.3, 7.95], [6.86, 8.94, 8.28], [2.61, 0.36, 4.83], [10.35, 9.78, 7.14], [6.2, 3.72, 0.21], [8.08, 5.7, 0.01], [8.82, 6.15, 3.97], [5.08, 7.51, 2.24], [3.38, 1.97, 6.37], [8.74, 4.7, 7.84], [6.18, 7.5, 10.3], [7.18, 5.41, 2.36], [4.99, 9.52, 0.87], [0.21, 2.84, 1.86], [0.07, 9.07, 9.68], [4.99, 3.7, 5.83], [7.55, 1.97, 9.5], [8.37, 3.45, 1.12], [9.67, 2.04, 8.18], [7.83, 6.82, 7.67], [7.12, 3.05, 7.38], [8.31, 8.09, 9.93], [3.04, 5.99, 1.33], [6.0, 0.77, 2.46], [4.26, 9.8, 6.23], [2.95, 10.13, 10.26], [3.46, 3.09, 4.08], [3.38, 0.88, 8.34], [8.34, 8.99, 6.47], [6.96, 9.08, 2.36], [9.61, 1.27, 0.26], [3.9, 3.64, 1.73], [4.82, 1.31, 4.47], [1.05, 10.4, 0.96], [3.33, 4.5, 7.62], [8.34, 7.34, 1.86], [4.95, 2.78, 8.3], [2.18, 2.3, 0.2], [8.7, 3.78, 3.49], [2.18, 6.76, 7.79], [4.12, 6.21, 9.27], [1.98, 8.84, 3.68], [5.31, 5.6, 0.93], [10.13, 6.48, 9.01], [1.9, 2.79, 8.27], [0.7, 4.73, 7.45], [0.75, 6.86, 3.86], [0.44, 0.05, 3.11], [6.66, 7.32, 3.93], [1.98, 4.73, 3.14], [9.18, 9.55, 1.36]], "Ta": [[0.87, 2.2, 4.14], [9.34, 3.09, 6.0], [10.08, 6.77, 6.34], [6.1, 3.16, 2.89], [2.42, 5.96, 5.44], [1.86, 7.53, 10.12], [9.36, 8.67, 4.02], [4.67, 5.45, 3.71], [6.75, 9.98, 4.82], [10.17, 3.79, 9.83], [4.37, 8.65, 8.64], [4.85, 1.63, 0.25], [3.1, 0.83, 2.41], [8.55, 1.22, 2.8], [7.13, 5.06, 5.51], [10.29, 5.51, 1.81]]}}, "density": {"method": "The volume that VASP's r²SCAN gave after the learned potential's quench.", "known_error": "Against 31 measured amorphous metals it was 3% high on average, and its root-mean-square error in a change was 9%.", "g_per_cm3": 10.7}}